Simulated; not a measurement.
{"formula": "MnAuCl4", "space_group": "C2/c", "property": "effective masses", "method": {"name": "r²SCAN+U+rVV10 without spin–orbit coupling or phonons, as the bare bands' conductivity masses, averaged over each edge's carriers at 300 K", "program": "The DFT code and BoltzTraP2 26.3.1"}, "notes": ["A carrier's mass is the harmonic mean over directions.", "The distance to the next band is the least at one k-point, among the states within 0.1 eV of the edge.", "Spin–orbit coupling on its heavy atoms can change the masses markedly.", "The moments are held in their order, which a real crystal may have lost at 300 K. Another order, even of nearly the same energy, can halve or double a heavy mass.", "Values are capped at 50 mₑ. A heavier mass is only rough, and the interpolation's noise can make it far too light.", "These masses can depend strongly on the U, and with the same U two codes differed by a quarter in one of our tests. Real carriers in such a crystal may hop as small polarons, which are left out.", "The remaining notes are on the crystal's structure and ground state.", "In our tests on five chlorides and bromides, the gap in r²SCAN with a U was up to 1.5 eV too narrow.", "r²SCAN+U+rVV10 can choose the wrong magnetic order, or give one to a crystal that really has none."], "caution": "Some of these results are doubtful; see the notes after them.", "structure": {"cell": {"a": 6.762, "b": 16.882, "c": 5.955, "beta": 95.54}, "sites": [["Mn", "4e", 0, 0.0544, 0.25], ["Au", "4e", 0, 0.6587, 0.25], ["Cl", "8f", 0.2083, 0.0485, 0.5761], ["Cl", "8f", 0.1864, 0.16, 0.0795]], "relaxed_in": "r²SCAN+U+rVV10 (U = 1.7 eV on Mn)", "starting_structure": "a calculated one from the Alexandria database"}, "values": {"electron_mass_mₑ": 7.0, "electron_masses_by_direction_mₑ": {"at 12° from [10−1]": 4.3, "at 19° from [101]": 9.1, "along b": 12}, "electron_mass_within_layers_mₑ": 5.8, "electron_density_of_states_mass_mₑ": 8.3, "effective_density_of_conduction_states_at_300_K_per_cm3": 6e+20, "distance_to_the_next_conduction_band_of_its_spin_eV": 0.0, "hole_mass_mₑ": 5.6, "hole_masses_by_direction_mₑ": {"at 17° from a": 2.4, "at 17° from the normal to the ab plane": 8.9, "along b": "over 50"}, "hole_mass_within_layers_mₑ": 3.8, "hole_density_of_states_mass_mₑ": 10, "effective_density_of_valence_states_at_300_K_per_cm3": 8.4e+20, "distance_to_the_next_valence_band_of_its_spin_eV": 0.0}, "ground_state": {"method": "r²SCAN+U+rVV10", "program": "dft", "energy_above_hull_meV_per_atom": 155, "magnetic_order": "antiferromagnetic"}, "notes_on_the_results": {"notes": ["Holes: 2.44 mₑ at 17° from a, 8.91 at 17° from the normal to the ab plane and 71 along b, with a harmonic mean of 5.60. Within the layers the mass runs from 2.44 mₑ at 17° from a to 8.91 at 17° from the normal to the ab plane, with a harmonic mean of 3.83. Their density-of-states mass, with all bands and valleys, is 10.3 mₑ. At the edge's own wavevector, the next band of its spin lies 0.09 eV lower. Among the states within 0.1 eV of the edge, that vertical distance falls to zero.", "The gap of these bands, 0.18 eV, is well under HSE06's, 0.95, but HSE06 can overstate the gaps of such compounds, so either may be the nearer.", "The real crystal may be a metal, without these band edges.", "The magnetic cell is twice as large as the crystal's primitive cell. That folds the bands, so the next band can be the same one, brought from another wavevector.", "A check of the slopes at some points suggests that the interpolation makes the electrons about 11% too heavy."], "on_the_method": {"known_error": "We have no test on magnets or on bands as narrow as its electrons' and holes', whose masses depend strongly on the functional and the U, and whose real carriers often hop as small polarons."}}, "run_times": {"this_property": ["r²SCAN+U+rVV10 single point with band energies, 8 runs (24 atoms, 144 k-points, spin-polarised): from 72 s to 4.8 min (both of those: bands at 160 k-points) on 16 vCPUs, summing to 21 min.", "BoltzTraP2, band interpolation and Boltzmann transport (24 atoms, 18 bands, 536 irreducible k-points): 13 s on 4 vCPUs (Intel Xeon).", "Together these used 5.6 vCPU-hours."]}}